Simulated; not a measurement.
{"formula": "Sr3CaRe2N6", "space_group": "P-3m1", "property": "band gap under pressure", "method": {"name": "r²SCAN, from cells of slightly less and more volume with the shape and atoms relaxed, at 0 K", "program": "dft", "known_error": "In our tests of r²SCAN on nine mostly stiff crystals without moments, the gap's dE/d ln V was on average 1.0 eV from the measured one and its dE/dP 7 meV per GPa, though a soft crystal's error per GPa can be many times that."}, "notes": ["The slopes leave out spin–orbit coupling, which can change them.", "The remaining notes are on the crystal's structure and ground state.", "The gap in r²SCAN is typically 20 to 30% too narrow, by our tests."], "caution": "Some of these results are doubtful; see the notes after them.", "structure": {"cell": {"a": 6.176, "c": 6.874}, "sites": [["Sr", "1a", 0, 0, 0], ["Sr", "2d", "1/3", "2/3", 0.2826], ["Ca", "1b", 0, 0, 0.5], ["Re", "2d", "1/3", "2/3", 0.7695], ["N", "6i", 0.1693, 0.8307, 0.7287]], "relaxed_in": "r²SCAN", "starting_structure": "a calculated one from the Alexandria database"}, "values": {"gap_slope_with_pressure_meV_per_GPa": -58.1, "gap_slope_with_log_volume_eV": 4.37, "least_direct_gap_slope_with_log_volume_eV": 4.52, "hydrostatic_bulk_modulus_GPa": 75.2}, "ground_state": {"method": "r²SCAN", "program": "dft", "energy_above_hull_meV_per_atom": 0, "band_gap_eV": 2.1, "band_gap_with_spin_orbit_eV": 2.05, "magnetic_order": "none"}, "notes_on_the_results": {"notes": ["With 2% less and more volume (steps of 0.02 in ln V), and the shape and atoms relaxed, the pressure changes by +1.57 and −1.44 GPa, which is a bulk modulus of 75.2 GPa. Each 1% of volume changes a by 0.29% and c by 0.42%.", "The r²SCAN gap changes by −91 meV when squeezed and by +84 meV when stretched, so dE/d ln V is 4.37 eV and dE/dP is −58.1 meV per GPa.", "The least direct gap changes by −93 meV when squeezed and by +88 meV when stretched, so its dE/d ln V is 4.52 eV and its dE/dP is −60.1 meV per GPa.", "In this method a strain lowers the structure's energy, so it is mechanically unstable, and these results are for it with its symmetry kept."]}, "run_times": {"this_property": ["r²SCAN relaxation in a fixed cell, 5 runs (12 atoms, 180 k-points): from 4 s (1 step) to 12 s (4 steps) on 16 vCPUs, summing to 32 s.", "r²SCAN single point with band energies, 3 runs (12 atoms, 4×4×4 k-mesh, bands at 51 k-points): 7 to 8 s each on 4 vCPUs (AMD EPYC), summing to 22 s.", "Together these used 10 vCPU-minutes."]}}